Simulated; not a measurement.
{"formula": "Sc3Co2Si3", "space_group": "Cmcm", "property": "thermal expansion", "method": {"name": "the quasi-harmonic approximation to first order (Grüneisen's relation), by finite displacements in r²SCAN", "program": "The DFT code for the forces and stresses, with our own scripts for the phonons and their sums", "known_error": "In our test of r²SCAN on 24 metals, mostly elements, the mean coefficient near 300 K was typically 10% from the measured one, and nine in ten were within 27%, while along an axis r²SCAN and PBEsol differed by up to 7 × 10⁻⁶/K in seven metals, and by 17 in a layered one."}, "notes": ["The phonons are frozen waves at 2 special wavevectors, in supercells of up to 64 atoms, with the crystal pulled and pushed by up to 0.8%.", "The modes and the stiffness are kept as at 0 K, so above 300 K a real crystal's coefficient usually rises further than these do.", "The full quasi-harmonic approximation, which lets the crystal soften as it swells and here, as a simplification, takes each frequency as a straight line in the strain, is no surer than the first order.", "The listed modes are at the volume of 0 K, and their Grüneisen parameters are for pressure from all sides. A single mode's is less sure than a group's, above all at a low frequency.", "In a metal the axes are much less sure than their mean.", "Left out are defects, melting and other changes of phase, and any anharmonicity beyond the modes' shift with strain.", "The spins are held in their order of 0 K at every temperature, so the change of volume as that order is lost, as in Invar, is left out too, as is their heat capacity.", "Heat's excitation of an ion's low-lying d or f levels isn't calculated, so where such levels are unequally filled the axes can be far off.", "In our test of r²SCAN on magnetic metals, the mean coefficient was 1% too high for Fe, 18% too high for Co, 19% too low for Ni (against values from memory), and 2.4 times the measured one for Cr, which is near its Néel point.", "A mean coefficient is over the directions, and at one temperature unless a range is named. The bulk moduli are Reuss's bound. Those at 0 and 300 K are the static lattice's at those temperatures' volumes, so they have only the softening that comes from swelling. The modes are grouped by frequency, and their Grüneisen parameters are weighted by heat capacity. Those, the thermal pressures and any compliances are at the volume of 0 K with zero-point motion, and the mean coefficient is the thermal pressure over three times the modulus there.", "Wavevectors q are in the reciprocal axes of the conventional cell.", "The remaining notes are on the crystal's structure and ground state.", "r²SCAN puts the magnetic metals Cr, Fe and Co too low in energy beside many of their compounds, so one that has been made can seem unstable, most of all where that element is among its competing phases.", "r²SCAN can give a metal moments that are too large, or that the real one lacks, and can choose the wrong order."], "caution": "The crystal's structure or ground state is in some doubt; see the notes after the results.", "structure": {"cell": {"a": 3.945, "b": 9.818, "c": 12.856}, "sites": [["Sc", "4c", 0, 0.14, 0.25], ["Sc", "8f", 0, 0.4189, 0.1121], ["Co", "8f", 0, 0.2874, 0.5843], ["Si", "4c", 0, 0.8347, 0.25], ["Si", "8f", 0, 0.1153, 0.0404]], "relaxed_in": "r²SCAN", "starting_structure": "a calculated one from the Materials Project"}, "values": {"mean_linear_expansion_at_300_K_1e-6_per_K": 8.7, "expansion_by_axis_at_300_K_1e-6_per_K": {"a": 7.0, "b": 9.9, "c": 9.2}, "thermal_pressure_by_axis_at_300_K_MPa_per_K": {"a": 3.0, "b": 3.4, "c": 3.2}, "compliances_at_0_K_per_TPa": {"S11": 5.02, "S22": 5.79, "S33": 4.68, "S12": -1.86, "S13": -0.52, "S23": -1.28}, "mean_linear_expansion_by_temperature_1e-6_per_K": {"100 K": 4.1, "200 K": 7.5, "300 K": 8.7, "400 K": 9.2, "500 K": 9.4, "700 K": 9.6, "1000 K": 9.6, "1300 K": 9.6}, "mean_linear_expansion_from_300_to_1000_K_1e-6_per_K": 9.4, "fully_quasi_harmonic_expansion_at_300_K_1e-6_per_K": 9.0, "electrons_part_of_expansion_1e-6_per_K": -0.1, "mean_gruneisen_parameter_at_300_K": 1.35, "mean_frequency_by_third_of_the_modes_cm-1": {"lowest": 147, "middle": 228, "highest": 353}, "gruneisen_parameter_by_third_of_the_modes": {"lowest": 1.2, "middle": 1.5, "highest": 1.5}, "part_of_mean_expansion_by_third_of_the_modes_1e-6_per_K": {"lowest": 2.7, "middle": 3.2, "highest": 2.9}, "thermal_pressure_at_300_K_MPa_per_K": 3.2, "zero_point_swelling_percent_of_volume": 0.54, "volume_at_300_K_Å3_per_atom": 15.72, "density_at_300_K_g_per_cm3": 4.45, "static_bulk_modulus_GPa": 125, "bulk_modulus_at_0_K_GPa": 123, "bulk_modulus_at_300_K_GPa": 120, "heat_capacity_at_constant_pressure_at_300_K_J_per_K_mol_atoms": 22.6, "specific_heat_at_300_K_J_per_g_K": 0.537, "electrons_part_of_heat_capacity_J_per_K_mol_atoms": 0.3, "calculated_wavevectors": [{"at": "q = (0, 1/2, 0)", "percent_of_zone": 50.0, "modes_as_cm-1_and_gruneisen_parameter": [[68, 0.5], [75, 1.1], [108, 1.4], [110, 0.3], [111, 1.7], [121, 1.4], [132, 1.3], [144, 0.3], [149, 1.3], [155, 1.3], [156, 1.0], [157, 1.0], [169, 1.6], [171, 0.99], [176, 1.33], [184, 1.54], [188, 1.26], [193, 1.8], [199, 1.22], [204, 1.55], [206, 1.55], [210, 1.26], [211, 1.64], [214, 1.49], [223, 1.78], [230, 1.42], [231, 1.86], [232, 1.32], [233, 1.45], [257, 1.41], [304, 1.46], [308, 1.56], [309, 1.26], [309, 1.37], [322, 1.89], [326, 1.39], [329, 1.83], [334, 1.53], [337, 1.53], [339, 1.5], [342, 1.77], [357, 1.89], [361, 1.54], [375, 1.74], [396, 1.35], [397, 1.34], [404, 1.32], [405, 1.32]]}, {"at": "q = (1/2, 0, 0)", "percent_of_zone": 50.0, "modes_as_cm-1_and_gruneisen_parameter": [[108, 1.2], [110, 1.2], [125, 0.8], [139, 0.8], [146, 0.8], [150, 0.8], [152, 1.3], [161, 1.3], [165, 1.1], [169, 1.4], [170, 1.47], [172, 1.4], [180, 1.42], [181, 1.56], [188, 1.35], [190, 1.17], [190, 1.32], [193, 1.32], [194, 1.49], [197, 1.21], [210, 1.63], [215, 1.34], [217, 1.53], [219, 1.65], [222, 1.68], [223, 1.34], [232, 1.45], [236, 1.46], [240, 1.36], [248, 1.3], [302, 1.56], [305, 1.61], [313, 1.49], [316, 1.45], [318, 1.99], [322, 1.92], [328, 1.38], [336, 1.45], [339, 1.61], [346, 1.43], [346, 1.44], [362, 1.54], [362, 1.77], [376, 1.73], [394, 1.38], [394, 1.37], [406, 1.23], [407, 1.22]]}]}, "ground_state": {"method": "r²SCAN", "program": "dft", "energy_above_hull_meV_per_atom": 5, "magnetic_order": "antiferromagnetic", "kind_of_order_is_decided_in_this_method": false}, "notes_on_the_results": {"notes": ["As a check, a set that samples the zone more coarsely (one special wavevector, in a supercell of 32 atoms) gives a mean coefficient of 8.7 × 10⁻⁶/K and a mean Grüneisen parameter of 1.35, both at 300 K. Along an axis the two sets' coefficients differ by up to 0.3 × 10⁻⁶/K. Both sets were chosen by the learned potential PET-OMat, which gives 11.0 × 10⁻⁶/K for the mean coefficient at 300 K, on a structure that the potential relaxed and DFT didn't.", "In the coarser set of wavevectors, the Grüneisen parameters of the groups of modes differ by up to 0.02, and their mean frequencies by up to 2%.", "No mode at these wavevectors has a negative Grüneisen parameter.", "In DFT the crystal has no imaginary mode at the wavevectors that were calculated for these numbers, near the volume that zero-point motion gives it. The electrons are smeared by 0.25 eV, which can hide an instability that comes from states near the Fermi level. The crystal is stable throughout the zone in the learned potential PET-OMat, on a structure that the potential relaxed and DFT didn't.", "A separate calculation of its harmonic spectrum, by frozen waves, found no imaginary mode at its own wavevectors.", "The remaining notes are on the crystal's structure and ground state.", "The magnetic order is undecided, since the lowest states are too close to rank with confidence."]}, "run_times": {"this_property": ["The learned potential PET-OMat, relaxation, and quasi-harmonic phonons in supercells (16-atom unit cell): 4.3 min on 4 vCPUs (AMD EPYC).", "r²SCAN single point, 170 runs (spin-polarised): from 15 s (32 atoms, 84 k-points) to 14 min (64 atoms, 32 k-points, 531 eV cutoff) on 16 vCPUs, summing to 13 h.", "Together these used 211 vCPU-hours."]}}